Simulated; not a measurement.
{"formula": "Cs2In2(Te4O10)(TeO3)2", "space_group": "P-1", "property": "the band gap in LAK, TASK, mTASK or HLE17, semilocal stand-ins for a hybrid", "method": {"name": "a meta-GGA made for gaps, starting from the crystal as relaxed in r²SCAN", "program": "VASP 6.6.1", "settings": {"functional": "HLE17"}, "run_in": "HLE17", "in_general": "Each meta-GGA is self-consistent on the ground state's structure and magnetic order, without spin–orbit coupling. Against measured gaps, our mean signed errors for s–p semiconductors and for insulators over 4.5 eV were: TASK +0.1 and −0.5 eV, mTASK +0.4 and +0.5, LAK −0.2 and −2.4, HLE17 −0.3 and −1.7, and r²SCAN −0.6 and −2.5. All were low for oxides with empty d shells, and TASK averaged −0.7 in oxides and fluorides. VASP gives the levels, and our own scripts find the band edges. Any check in GPAW calls Libxc through a wrapper of our own for LAK and HLE17, and makes some of its PAW files afresh.", "caveats": ["HLE17's authors scaled its exchange and correlation empirically, partly to match semiconductors' measured band gaps, and this crystal may have been among those used."]}, "values": {"band_gap_in_HLE17_in_eV": 3.6, "excess_of_the_least_direct_gap_over_the_band_gap_in_HLE17_in_eV": 0.04}, "structure": {"cell": {"a": 5.831, "b": 7.849, "c": 11.349, "alpha": 79.27, "beta": 89.44, "gamma": 70.03}, "sites": [["Cs", "2i", 0.1743, 0.6128, 0.3385], ["In", "1a", 0, 0, 0], ["In", "1f", 0.5, 0, 0.5], ["Te", "2i", 0.0721, 0.8276, 0.6524], ["Te", "2i", 0.2191, 0.5136, 0.9206], ["Te", "2i", 0.4856, 0.0227, 0.1655], ["O", "2i", 0.1108, 0.4708, 0.1016], ["O", "2i", 0.1683, 0.222, 0.4278], ["O", "2i", 0.1724, 0.7611, 0.9194], ["O", "2i", 0.2278, 0.5778, 0.7341], ["O", "2i", 0.2413, 0.127, 0.9025], ["O", "2i", 0.2761, 0.8928, 0.1477], ["O", "2i", 0.2884, 0.8168, 0.5296], ["O", "2i", 0.4076, 0.0775, 0.6733]], "relaxed_in": "r²SCAN", "starting_structure": "a measured one from the Crystallography Open Database"}, "notes_on_the_results": {"notes": ["Band gap in HLE17, by VASP, on the structure that r²SCAN gave: 3.60 eV, indirect, from a point near k = (0.17, 0.57, 0.44) to the zone-boundary point k = (0.5, 0.5, 0.5). The least direct gap is 3.65 eV, at a point near k = (0.54, 0.34, 0.39). Here k is in the reciprocal axes of the conventional cell.", "Band gap in r²SCAN itself, by our DFT code in the ground state: 3.55 eV, indirect, from a point near k = (0.22, 0.54, 0.47) to a point near k = (0.5, 0.3, 0.33)."]}, "run_times": {"this_calculation": ["VASP, HLE17 ground state and band-edge search (26 atoms, 24 k-points): 34 min on 16 vCPUs (Intel Xeon)."]}}